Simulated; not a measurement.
{"formula": "Al2O3", "space_group": "R-3c", "property": "the elastic constants, and the bulk, shear and Young's moduli", "method": {"name": "small strains, starting from the crystal as relaxed in r²SCAN+rVV10", "program": "our DFT code", "run_in": "r²SCAN+rVV10", "as_run": ["Our DFT code strained the relaxed crystal, in r²SCAN+rVV10."], "in_general": "The cell is strained slightly along each independent direction, its atoms are relaxed, and the elastic constants are read from the stresses, in the ground state's own method and magnetic order. The moduli are Hill's means for a dense polycrystal at 0 K. They say how a perfect crystal gives at first, and nothing of when it yields or breaks. Our DFT code, VASP or ABINIT gives the forces and stresses, and our own scripts fit the constants to them. Outside our DFT code they also relax the atoms, and they correct VASP's stress for its cutoff."}, "notes": ["Our DFT code strained the relaxed crystal, in r²SCAN+rVV10."], "structure": {"cell": {"a": 4.752, "c": 12.972}, "sites": [["Al", "12c", 0, 0, 0.148], ["O", "18e", 0.3064, 0, 0.25]], "relaxed_in": "r²SCAN+rVV10", "starting_structure": "a measured one from the Crystallography Open Database"}, "values": {"bulk_modulus_in_GPa": 260, "shear_modulus_in_GPa": 167, "Young's_modulus_in_GPa": 412}, "notes_on_the_results": {"notes": ["Elastic constants in GPa (atoms relaxed under strains of about 1%, x along a and y in the plane of a and b): C₁₁ = 504, C₁₂ = 165, C₁₃ = 123, C₃₃ = 508, C₄₄ = 153, C₁₄ = 21.4.", "A polycrystal, by Hill's mean: bulk modulus 260 GPa, shear modulus 167 GPa, Young's modulus 412 GPa, Poisson's ratio 0.24."]}, "run_times": {"this_calculation": ["Our DFT code, r²SCAN+rVV10 relaxation in a fixed cell for the elastic constants, 4 runs (10 atoms, 6×6×6 k-mesh): from 10 s (4 steps) to 35 s (5 steps) on 16 vCPUs (Intel Xeon), summing to 69 s."]}}